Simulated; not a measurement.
{"formula": "Ba3Ga3Ge2", "space_group": "Cmcm", "property": "optical response and colour of a metal", "method": {"name": "r²SCAN", "program": "dft", "known_error": "In our tests on 21 metals, its reflectance near 633 nm missed the measured one by 4 percentage points in the median, but by 19 to 28 in copper, TiN and AuAl₂, and in an earlier test by 38 in VN."}, "notes": ["The spectrum is that of independent particles, without local fields or spin–orbit coupling. The free electrons' damping isn't calculated, but taken as 0.1 eV. The transitions between bands are smeared by 0.1 eV, and their lifetimes, which would smooth peaks and dips, are left out.", "A reflectance is a flat surface's at normal incidence, and the colour is that of its mirror reflection in daylight. They and ε are means over polarisations. The film is free-standing and has that mean ε, and the sunlight is AM1.5G. The sphere is far smaller than the wavelength, and a value for a range is a mean over photon energy.", "The lowest plasmon is taken as the first energy at which ε₁ rises through zero with an ε₂ under 2, or under 5 if that zero is sharp. The strongest peak of energy loss can lie far higher. Over 8 eV ε₁ often grazes zero, so the plasmon can be many eV wide, and another zero could have counted. Its energy hasn't been tested against measurement."], "values": {"unscreened_plasma_energy_of_free_electrons_eV": 2.12, "least_unscreened_plasma_energy_over_polarisations_eV": 1.07, "polarisation_of_plasmon_and_onset": "along a", "lowest_plasmon_eV": 10.98, "interband_onset_eV": null, "reflectance_percent": {"450 nm": 45, "550 nm": 45, "633 nm": 45, "650 nm": 45}, "permittivity_at_633_nm": {"ε1": 5.6, "ε2": 15}, "interband_ε2": {"0.5 eV": 16, "0.75 eV": 20, "1 eV": 23, "1.25 eV": 17, "1.5 eV": 17, "2 eV": 15, "3 eV": 13, "5 eV": 6.6}, "colour_CIELAB": {"L*": 73, "a*": 0, "b*": 0, "C*": 0}, "sunlight_absorbed_by_an_opaque_piece_percent": 53, "daylight_through_a_10_nm_film_percent": 29, "width_of_hyperbolic_range_eV": 0.26, "absorption_of_a_small_sphere_in_water_um2_per_um3": {"400 to 700 nm": 15, "700 to 1350 nm": 5.5}, "mean_interband_ε2_from_800_to_2500_nm": 19}, "structure": {"cell": {"a": 4.362, "b": 12.791, "c": 16.921}, "sites": [["Ba", "4c", 0, 0.0234, 0.25], ["Ba", "8f", 0, 0.3338, 0.0943], ["Ga", "4c", 0, 0.7431, 0.25], ["Ga", "8f", 0, 0.067, 0.0507], ["Ge", "8f", 0, 0.3744, 0.6176]], "relaxed_in": "r²SCAN", "starting_structure": "a calculated one from the Alexandria database"}, "ground_state": {"method": "r²SCAN", "program": "dft", "energy_above_hull_meV_per_atom": 53, "magnetic_order": "none"}, "notes_on_the_results": {"notes": ["The free electrons' plasma energy is 2.12 eV (3.1 along a, 1.6 along b and 1.1 along c). The plasmon is given for light polarised along a, where the crystal conducts best. That polarisation's ε₁ first rises through zero at 0.71 eV, but with an ε₂ of 8.4 that is too damped to count as a plasmon. The lowest zero that is sharp, or has little loss, is the plasmon at 10.98 eV.", "Up to 8 eV, the mean ε₂ of the transitions between bands has a local peak of 24 at 1.0 eV. For light polarised along a, the ε₂ of the transitions between bands is already over 1 at 0.3 eV, the lowest energy that is looked at, so no onset is given. A clear window, in which it stays under 1 just above the plasmon, is looked for only where the plasmon lies under 5 eV.", "At 633 nm, by axis, ε is 9.2 + 21i along a, 7.6 + 11i along b and 0.18 + 13i along c. Depending on the polarisation, it reflects 50% along a, 38% along b and 47% along c, a contrast of 12 points.", "The absorption of a small sphere of it in water has no strong, clear peak between 0.5 and 5 eV, but rises to 80 μm² per μm³ by 5 eV. The sphere's plasmon needs ε₁ near −3.5 and a small ε₂.", "From 0.3 eV, the lowest energy that is looked at, to 0.56 eV the crystal is hyperbolic: ε₁ is negative for one polarisation and positive for another, and in both larger in size than ε₂. The loss matters least at 0.34 eV, where ε is −61 + 34i along a, 1.9 + 30i along b and 34 + 15i along c. Its upper end is set by the negative ε₁, and just beyond it ε is −12 + 12i along a."]}, "run_times": {"this_property": ["r²SCAN single point with independent-particle optics (16 atoms, 180 k-points, 257 bands, k·p interpolation between the k-points): 91 s on 16 vCPUs (AMD EPYC)."]}}